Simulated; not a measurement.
{"formula": "Y2CuInTe4", "space_group": "Cmcm", "property": "band gap", "method": {"name": "HSE06, without phonons or spin–orbit coupling, but for the values that name the coupling", "program": "dft", "known_error": "In our tests on 80 compounds of Cu or Ag, HSE06 missed the measured gap by 0.35 eV on average, and was usually too narrow."}, "notes": ["HSE06's band edges were sought on its k-mesh, at points where the ground state's bands lie at or near their edges, and where its own levels pointed to a narrower gap. So a place that symmetry doesn't fix is usually taken from those bands, and is only rough.", "The change that spin–orbit coupling makes to the gap is from HSE06 made self-consistent with it.", "Coordinates of k are in the reciprocal axes of the conventional cell."], "structure": {"cell": {"a": 4.31, "b": 14.752, "c": 15.129}, "sites": [["Y", "8f", 0, 0.3644, 0.0661], ["Cu", "4c", 0, 0.843, 0.25], ["In", "4c", 0, 0.1135, 0.25], ["Te", "4a", 0, 0, 0], ["Te", "4c", 0, 0.4439, 0.25], ["Te", "8f", 0, 0.2721, 0.6176]], "relaxed_in": "r²SCAN+rVV10", "starting_structure": "a calculated one from the Alexandria database"}, "values": {"band_gap_eV": 0.77, "gap_type": "indirect", "valence_top_at": "Γ", "conduction_bottom_at": "zone-boundary point k = (0, 1, 0)", "least_direct_gap_eV": 1.2, "least_direct_gap_at": "near k = (0, 0.63, 0)", "band_gap_with_spin_orbit_eV": 0.73, "least_direct_gap_with_spin_orbit_eV": 1.12}, "ground_state": {"method": "r²SCAN+rVV10", "program": "dft", "energy_above_hull_meV_per_atom": 62, "band_gap_eV": 0.47, "band_gap_with_spin_orbit_eV": 0.44, "magnetic_order": "none"}, "run_times": {"this_property": ["HSE06 single point with band energies (16 atoms, 40 k-points, bands at 3 k-points): 31 s on 32 vCPUs (Intel Xeon).", "HSE06 single point with band energies (16 atoms, 12 k-points, bands at 1 k-point): 19 s on 16 vCPUs (AMD EPYC).", "HSE06 single point (16 atoms, 40 k-points): 26 s on 32 vCPUs (Intel Xeon).", "HSE06+SOC single point with band energies (16 atoms, 12 k-points, bands at 1 k-point): 63 s on 32 vCPUs (AMD EPYC).", "Together these used 69 vCPU-minutes."]}}